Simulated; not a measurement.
{"formula": "NiF2", "space_group": "Pa-3", "property": "orbital make-up of the electronic states", "method": {"name": "r²SCAN+U (U = 2.4 eV on Ni), with Löwdin's projections of the states", "program": "our DFT code", "known_error": "In our tests on eleven compounds of Cr to Ni, VASP's U, which acts on other orbitals than our DFT code's, gave the d states 1 to 9 points more of the valence edge, in one made the lowest empty state another band's, and moved the d states' centre up by up to 0.4 eV and the anion's p down by up to 0.6 in the five where those were compared, while another choice of orbitals often changes a share by 10 to 60% of itself."}, "notes": ["Our DFT code projects the states on free atoms' orbitals, made orthogonal by Löwdin's method, and our own script averages over energy, so counts and shares are approximate.", "A shell's centre is the mean energy of the middle 80% of its filled states, over all its element's atoms, and its marks are the means around their 10% and 90% points. Its count includes its share of the bonds, so a formally empty shell has one too.", "What a shell has below the lowest energy that is counted, as in the 2s bands of N, O and F, is left out, so its count can be short.", "Energies are from the valence-band top, and states are counted down to −12 eV. A shell may have gaps between its marks, so its centre is a mean and needn't be a level. Weight in a distant band can pull a mark far out, and the centre too.", "The U lowers the filled states of the shell that it acts on and raises the empty ones, so these figures depend on its size.", "The shares of the highest filled and the lowest empty state are means over any states that are degenerate with them. Those within 0.3 eV can differ, since a flatter band nearby can outweigh that state.", "The rest of the states lies in shells that aren't named, such as most elements' outer s, or in no orbital, as between the atoms. Most metals' empty p shells aren't projected on, so their neighbours' counts and shares take in part of that weight.", "The remaining notes are on the crystal's structure and ground state.", "In our tests on five chlorides and bromides, the gap in r²SCAN with a U was up to 1.5 eV too narrow. We have tested no fluoride, whose gap may be several eV too narrow.", "r²SCAN+U can choose the wrong magnetic order, or give one to a crystal that really has none."], "caution": "The crystal's structure or ground state is in some doubt; see the notes after the results.", "values": {"filled_shells": {"Ni 3d": {"electrons_per_atom": 8.1, "centre_eV": -1.91, "lower_mark_eV": -5.0, "upper_mark_eV": -0.5}, "F 2p": {"electrons_per_atom": 5.7, "centre_eV": -3.37, "lower_mark_eV": -5.4, "upper_mark_eV": -1.0}}, "shares_within_0.3_eV_of_the_valence_band_top_percent": {"Ni 3d": 57, "F 2p": 43, "the rest": 1}, "shares_within_0.3_eV_of_the_conduction_band_bottom_percent": {"Ni 3d": 91, "F 2p": 7, "the rest": 3}, "shares_of_the_highest_filled_state_percent": {"Ni 3d": 52, "F 2p": 48}, "shares_of_the_lowest_empty_state_percent": {"Ni 3d": 94, "F 2p": 4, "the rest": 2}}, "structure": {"cell": {"a": 4.956}, "sites": [["Ni", "4a", 0, 0, 0], ["F", "8c", 0.3442, 0.3442, 0.3442]], "relaxed_in": "r²SCAN+U (U = 2.4 eV on Ni)", "starting_structure": "a calculated one from the Alexandria database"}, "ground_state": {"method": "r²SCAN+U", "program": "our DFT code", "energy_above_hull_meV_per_atom": 41, "magnetic_order": "antiferromagnetic"}, "notes_on_the_results": {"notes": ["The remaining notes are on the crystal's structure and ground state.", "The crystal lies 41 meV per atom above another structure of this formula, a measured one (COD 2100985) in space group P4_2/mnm."]}, "run_times": {"this_property": ["Our DFT code, r²SCAN+U single point with density of states (12 atoms, 5×5×5 k-mesh, 11×11×11 k-mesh for the density of states, spin-polarised): 55 s on 16 vCPUs (Intel Xeon)."]}}